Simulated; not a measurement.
{"formula": "Ca2Ga3Ge", "space_group": "Pmm2", "property": "plasma frequency and Fermi velocity", "method": {"name": "r²SCAN", "program": "The DFT code and BoltzTraP2 26.3.1", "known_error": "In our tests on 28 metals, its plasma frequencies missed the measured ones by 13% in the median and were mostly too high, most of all in the magnets Fe and FeSn, at 1.7 and 2.6 times the measured."}, "notes": ["BoltzTraP2 interpolated the bands from 260 irreducible k-points. The sums over the Fermi surface are at 300 K, without spin–orbit coupling. The plasma frequency is Drude's, unscreened. All electrons are taken to have one mean free path λ, which isn't calculated. Correlations that make electrons heavier are left out."], "values": {"plasma_frequency_eV": 3.53, "rms_fermi_velocity_1e5_m_per_s": 6.57, "resistivity_times_mean_free_path_1e-16_ohm_m2": 26.9, "lowest_plasma_frequency_eV": 3.3, "highest_plasma_frequency_eV": 3.86, "resistivity_times_mean_free_path_along_best_axis_1e-16_ohm_m2": 22.8, "resistivity_times_mean_free_path_along_worst_axis_1e-16_ohm_m2": 31.3}, "structure": {"cell": {"a": 4.206, "b": 4.438, "c": 7.265}, "sites": [["Ca", "1a", 0, 0, 0], ["Ca", "1c", 0.5, 0, 0.4953], ["Ga", "1b", 0, 0.5, 0.3366], ["Ga", "1b", 0, 0.5, 0.668], ["Ga", "1d", 0.5, 0.5, 0.8262], ["Ge", "1d", 0.5, 0.5, 0.1613]], "relaxed_in": "r²SCAN", "starting_structure": "a calculated one from the Alexandria database"}, "ground_state": {"method": "r²SCAN", "program": "dft", "energy_above_hull_meV_per_atom": 3, "magnetic_order": "none"}, "notes_on_the_results": {"notes": ["The plasma frequency is 3.86 eV along b, 3.42 along a and 3.30 along c, with a root mean square of 3.53. On their own k-mesh, these sums have 0.25 states per eV and atom at the Fermi level.", "The resistivity times λ is 22.8 × 10⁻¹⁶ Ω m² along b, 28.0 along a and 31.3 along c, with a harmonic mean of 26.9."]}, "run_times": {"this_property": ["r²SCAN single point with band energies (6 atoms, 336 k-points, bands at 105 k-points): 26 s on 4 vCPUs (AMD EPYC).", "r²SCAN single point with band energies, 2 runs (6 atoms, 336 k-points): 12 s (bands at 260 k-points) and 14 s (bands at 320 k-points) on 16 vCPUs (AMD EPYC).", "BoltzTraP2, band interpolation and Boltzmann transport, 2 runs (6 atoms): 4 s (3 bands, 105 irreducible k-points) and 5 s (4 bands, 260 irreducible k-points) on 4 vCPUs (AMD EPYC).", "Together these used 9.3 vCPU-minutes."]}}